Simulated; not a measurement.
{"material": "amorphous C₆₀B₄₀ at 2.356 g/cm³", "family": "covalent amorphous films", "design": {"base": "C", "second": "B", "second_percent": 40, "third": null, "third_percent": 0, "fourth": null, "fourth_percent": 0, "packing": 78}, "nominal_atomic_percent": {"B": 40.0, "C": 60.0}, "method": "One cell of this glass, which learned potentials quenched from the melt and DFT then relaxed. One cell's values scatter about the glass's. Springs hindered gas molecules from forming while it was hot, and where there is Si they also hinder any O from bonding to C or H. The density is an input. So fast a quench leaves far more dangling bonds than a real film has, and the composition may really crystallise or unmix. VASP then calculated the cells in r²SCAN+rVV10 at one k-point, without spin. A cell counts as relaxed if no force is over 0.15 eV/Å. A learned potential proposes how the ions follow a strain or a field, and directions in which it slides are pinned. That can leave one cell's modulus a fifth too high. The moduli are Voigt's averages, an upper bound. Neighbours are counted within 0.4 Å of the sum of their covalent radii but not across four-membered rings, and their means are over the atoms other than hydrogen. The mean bond length averages each kind of bond's median, and leaves out bonds to hydrogen. The formation energy is from the elements' crystals and molecules, whose runs had their own cutoff and k-meshes, with no correction. The electrons' responses are plain r²SCAN's. The spectrum is of independent electrons on a finer mesh, with the empty bands raised by HSE06's shift. The index is at 633 nm, from ε∞ in a finite field, with that spectrum's dispersion. A defect's absorption can pull a cell's index below √ε∞.", "check_against_measurements": {"summary": "Against measurements on deposited films, at their measured densities, this method's mean error, and its root-mean-square error in a change, were: Young's modulus 15% high and 31% (9 cases, and 4 with no value); index 31% high and 76% (10 cases, and 7 with no value); dielectric constant κ 4% low and 23% (13 cases, and 1 with no value). Over amorphous materials of all sorts, they were 1% high and 2% for 50 bond lengths, and 1% high and 13% for 53 coordination numbers. The index did no better than predicting no change. No formation energy or thermal conductivity was compared.", "properties": {"Young's modulus": {"bar": "missed, with an error in a change of 31%, against a bar of 22% and 143% for predicting no change", "least_change_taken_as_resolved": "37%"}, "dielectric constant κ": {"bar": "missed, with an error in a change of 23%, against a bar of 15% and 40% for predicting no change", "least_change_taken_as_resolved": "27%"}, "mean bond length": {"bar": "missed, with an error in a change of 2.7% among films, against a bar of 2% and 22% for predicting no change", "least_change_taken_as_resolved": "4%"}, "mean coordination number": {"bar": "missed, with an error in a change of 13% (15% among films), against a bar of 10% and 69% for predicting no change", "least_change_taken_as_resolved": "17%"}}, "failed": {"refractive index": "an error in a change of 76%, against a bar of 3.5% and 18% for predicting no change"}}, "atoms_in_the_cell": {"B": 40, "C": 60}, "density_g_per_cm3": 2.356, "youngs_modulus_gpa": 270.773, "mean_coordination": 3.66, "mean_bond_length_angstrom": 1.593, "formation_energy_ev_per_atom": 0.43, "pressure_gpa": -3.188, "bulk_modulus_gpa": 179.893, "shear_modulus_gpa": 108.384, "failures": [], "structure_from_the_learned_potential": {"cubic_cell_side_angstrom": 9.332, "positions_angstrom": {"B": [[3.256, 3.242, 0.224], [1.337, 2.386, 2.374], [8.691, 2.432, 0.564], [5.073, 2.456, 5.88], [2.194, 2.144, 7.973], [6.325, 8.558, 8.196], [8.681, 3.957, 8.634], [5.515, 9.219, 5.597], [7.236, 8.331, 2.533], [0.215, 1.735, 7.3], [4.128, 5.658, 0.032], [4.483, 0.899, 7.734], [5.994, 5.164, 2.768], [5.898, 5.55, 6.12], [8.739, 7.36, 5.823], [1.783, 3.049, 5.183], [4.675, 4.852, 4.864], [6.671, 4.532, 7.168], [4.891, 4.415, 7.427], [1.096, 0.612, 4.25], [6.063, 1.692, 1.561], [1.239, 5.707, 8.22], [0.052, 5.697, 1.483], [6.253, 7.145, 0.707], [7.363, 2.026, 7.238], [7.648, 6.366, 2.846], [6.04, 2.238, 8.538], [2.157, 8.148, 8.673], [8.632, 8.069, 0.58], [2.776, 8.742, 3.558], [3.214, 0.473, 5.551], [7.33, 4.646, 4.954], [3.289, 5.731, 3.319], [6.89, 4.68, 0.405], [0.655, 5.77, 4.217], [8.153, 6.473, 8.612], [2.177, 7.454, 4.598], [1.504, 7.772, 7.102], [5.51, 3.32, 3.33], [2.613, 5.688, 5.916]], "C": [[7.584, 5.031, 8.335], [3.676, 2.832, 1.701], [7.872, 3.017, 3.004], [0.157, 6.755, 0.297], [8.697, 8.75, 2.085], [6.038, 3.015, 7.027], [7.718, 0.694, 6.466], [5.316, 7.378, 7.724], [3.152, 1.088, 8.408], [5.34, 7.313, 3.861], [0.885, 4.334, 8.802], [2.913, 5.72, 1.913], [5.358, 0.378, 0.901], [0.117, 5.977, 5.836], [2.212, 5.86, 4.421], [0.2, 8.412, 6.625], [4.578, 1.002, 6.137], [7.027, 9.156, 5.574], [5.946, 8.489, 1.707], [1.21, 8.425, 3.819], [1.753, 3.159, 9.105], [3.078, 2.973, 4.202], [0.267, 7.884, 2.917], [3.329, 8.334, 5.043], [5.09, 6.774, 8.938], [4.471, 4.154, 8.995], [8.891, 4.721, 5.245], [7.46, 7.829, 8.957], [1.542, 2.225, 6.539], [5.713, 0.646, 8.719], [1.903, 1.245, 5.416], [2.94, 0.004, 0.016], [2.73, 6.101, 0.723], [0.26, 1.464, 3.277], [5.751, 3.468, 0.364], [3.837, 0.025, 1.102], [4.529, 3.259, 4.573], [8.476, 2.417, 8.3], [4.859, 5.818, 3.631], [5.014, 6.841, 6.38], [6.785, 5.771, 1.586], [6.911, 7.39, 3.82], [7.663, 1.937, 1.907], [2.779, 2.726, 2.806], [9.036, 0.338, 6.857], [0.347, 3.632, 4.677], [5.119, 2.957, 1.844], [4.765, 7.863, 5.215], [7.574, 7.958, 5.034], [3.715, 8.744, 2.397], [1.713, 6.784, 9.275], [8.642, 0.867, 2.373], [9.099, 2.814, 3.65], [9.286, 6.404, 2.924], [4.189, 5.38, 6.296], [0.192, 4.238, 0.834], [6.918, 3.879, 3.638], [4.938, 8.178, 2.692], [1.358, 6.14, 6.744], [0.831, 2.803, 0.995]]}}, "structure_relaxed_by_dft": {"cubic_cell_side_angstrom": 9.332, "positions_angstrom": {"B": [[3.202, 3.31, 0.309], [1.301, 2.391, 2.363], [8.716, 2.317, 0.479], [5.132, 2.44, 5.964], [2.237, 2.094, 7.934], [6.348, 8.592, 8.242], [8.695, 3.898, 8.614], [5.594, 9.216, 5.534], [7.234, 8.287, 2.495], [0.362, 1.719, 7.262], [4.169, 5.711, 0.036], [4.467, 0.818, 7.664], [5.971, 5.141, 2.771], [5.854, 5.557, 6.153], [8.778, 7.384, 5.766], [1.682, 3.197, 5.225], [4.62, 4.821, 4.932], [6.56, 4.466, 7.309], [4.76, 4.725, 7.578], [1.188, 0.71, 4.14], [6.003, 1.681, 1.573], [1.206, 5.708, 8.272], [0.132, 5.65, 1.494], [6.264, 7.121, 0.701], [7.417, 1.943, 7.229], [7.662, 6.326, 2.793], [6.0, 2.234, 8.545], [2.149, 8.151, 8.714], [8.663, 8.012, 0.563], [2.793, 8.687, 3.516], [3.329, 0.539, 5.493], [7.254, 4.712, 4.912], [3.202, 5.755, 3.376], [6.896, 4.626, 0.419], [0.602, 5.775, 4.247], [8.176, 6.44, 8.6], [2.154, 7.535, 4.691], [1.501, 7.76, 7.134], [5.435, 3.285, 3.413], [2.602, 5.77, 5.963]], "C": [[7.597, 4.997, 8.333], [3.612, 2.84, 1.77], [7.811, 3.013, 2.997], [0.21, 6.713, 0.304], [8.694, 8.742, 2.072], [6.16, 2.941, 7.066], [7.809, 0.675, 6.393], [5.34, 7.459, 7.715], [3.111, 0.92, 8.286], [5.338, 7.268, 3.845], [0.872, 4.314, 8.806], [2.785, 5.697, 1.994], [5.321, 0.382, 0.904], [0.08, 5.976, 5.861], [2.162, 5.955, 4.481], [0.299, 8.416, 6.518], [4.672, 0.968, 6.105], [7.1, 9.16, 5.481], [5.937, 8.503, 1.714], [1.238, 8.49, 3.774], [1.757, 3.096, 9.117], [2.982, 2.819, 4.322], [0.282, 7.91, 2.894], [3.37, 8.385, 5.018], [5.082, 6.832, 8.894], [4.44, 4.169, 9.058], [8.819, 4.777, 5.229], [7.499, 7.821, 8.943], [1.658, 2.361, 6.512], [5.716, 0.668, 8.71], [2.179, 1.495, 5.118], [2.892, 9.331, 0.058], [2.813, 6.099, 0.781], [0.217, 1.484, 3.261], [5.735, 3.449, 0.378], [3.823, 9.321, 1.081], [4.467, 3.221, 4.69], [8.547, 2.32, 8.258], [4.802, 5.764, 3.662], [5.055, 6.91, 6.369], [6.733, 5.748, 1.563], [6.92, 7.294, 3.795], [7.587, 1.899, 1.955], [2.715, 2.731, 2.844], [9.16, 0.372, 6.73], [0.277, 3.691, 4.656], [5.079, 2.918, 1.927], [4.809, 7.869, 5.177], [7.619, 7.938, 4.952], [3.711, 8.667, 2.366], [1.754, 6.743, 9.316], [8.589, 0.871, 2.361], [9.026, 2.833, 3.652], [9.313, 6.419, 2.913], [4.148, 5.508, 6.378], [0.235, 4.214, 0.856], [6.85, 3.922, 3.628], [4.935, 8.131, 2.675], [1.337, 6.109, 6.791], [0.797, 2.749, 0.981]]}}, "run_times": ["melt and quenches on learned NEPs in LAMMPS, and an anneal on PET-MAD-S 1.6, 6 runs (100 atoms): 3,698 to 3,857 s each on 4 vCPUs (Intel Xeon).", "r²SCAN+rVV10 relaxation in VASP, 6 runs (100 atoms): 366 to 933 s each on 16 vCPUs (AMD EPYC, Intel Xeon).", "r²SCAN response to a field in VASP, with no result, 3 runs: 40 to 46 s each on 16 vCPUs (AMD EPYC, Intel Xeon).", "r²SCAN+rVV10 elastic constants in VASP, 6 runs (100 atoms): 555 to 897 s each on 16 vCPUs (AMD EPYC, Intel Xeon).", "HSE06 levels in VASP, 4 runs (100 atoms): 44 to 60 s each on 16 vCPUs (AMD EPYC, Intel Xeon).", "r²SCAN optical spectrum in VASP, 4 runs (100 atoms): 258 to 269 s each on 16 vCPUs (AMD EPYC, Intel Xeon).", "r²SCAN response to a field in VASP (100 atoms): 1,010 s on 16 vCPUs (AMD EPYC).", "r²SCAN+rVV10 force constants in VASP (100 atoms): 598 s on 16 vCPUs (AMD EPYC)."]}